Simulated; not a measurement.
{"formula": "BaCaZnS3", "space_group": "Cmcm", "property": "a calculation that gave no result", "of": {"calculation": "band gap's change with temperature"}, "method": {"name": "the non-adiabatic theory of Allen, Heine and Cardona, with r²SCAN's electrons and harmonic phonons from displaced atoms in a supercell", "program": "VASP 6.6.1, and our DFT code for the ground state and the response to a field"}, "notes": ["The remaining notes are on the crystal's structure and ground state.", "The gap in r²SCAN is typically 20 to 30% too narrow, by our tests."], "structure": {"cell": {"a": 4.081, "b": 13.657, "c": 10.604}, "sites": [["Ba", "4c", 0, 0.2538, 0.25], ["Ca", "4a", 0, 0, 0], ["Zn", "4c", 0, 0.5349, 0.25], ["S", "4c", 0, 0.935, 0.25], ["S", "8f", 0, 0.3671, 0.5731]], "relaxed_in": "r²SCAN", "starting_structure": "a calculated one from the Open Quantum Materials Database"}, "ground_state": {"method": "r²SCAN", "program": "our DFT code", "energy_above_hull_meV_per_atom": 23, "magnetic_order": "none"}, "notes_on_the_results": {"notes": ["In r²SCAN it has an imaginary phonon, of 3i meV, away from Γ, so there are no harmonic vibrations to average over. So soft a mode depends on the functional and the meshes, and needn't mean that the crystal distorts. That phonon's wave vector is (0, 1, 0), in the reciprocal axes of the cell that is given."]}, "run_times": {"this_calculation": ["Our DFT code, r²SCAN single point (12 atoms, 81 k-points): 7 s on 4 vCPUs (AMD EPYC).", "Our DFT code, r²SCAN DFPT permittivity and Born charges with their ground state (12 atoms, 81 k-points, further k-points of its own for the field's response): 18 s on 16 vCPUs (AMD EPYC).", "The learned potential PET-OMAD, relaxation, and quasi-harmonic phonons in supercells (12-atom unit cell): 1.7 min on 4 vCPUs (AMD EPYC).", "The learned potential PET-MAD, relaxation, and quasi-harmonic phonons in supercells (12-atom unit cell): 2.4 min on 4 vCPUs (AMD EPYC)."]}}